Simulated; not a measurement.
{"formula": "KYbW2O8", "space_group": "C2/c", "property": "Bader charges", "method": {"name": "r²SCAN, with Bader's analysis of the density", "program": "our DFT code", "known_error": "In our tests on over 100 crystals, our DFT code's and VASP's mean charges of an element differed by 0.01 e in the median, and by about 0.3 e at most, in perchlorates, where our DFT code's match a calculation with all the electrons."}, "notes": ["Sites are numbered by element in the order of the structure's list, and are given only where an element's atoms differ by 0.05 e or more.", "A Bader charge is not an oxidation state: in a salt it's usually smaller, and in an alloy it also counts how the atoms share the space.", "Our own script averages the atoms' charges, and gives any maximum of the density on a bond between two like atoms of a non-metal or metalloid to those atoms.", "The values leave out spin–orbit coupling.", "The remaining notes are on the crystal's structure and ground state.", "r²SCAN binds trivalent Yb too weakly, by about 0.6 eV for each Yb atom beyond its usual error, and divalent YbCl₂ by 0.4, in our tests against measurement. It also puts Yb's filled 4f levels too high, which narrows the gap of a compound of divalent Yb or closes it.", "Beside the open 4f shell of trivalent Ce, Eu or Yb, the gap in r²SCAN usually opens at the 4f levels, and was 4 to 8 times too narrow in our tests on five oxides.", "With spin–orbit coupling a gap in r²SCAN is usually too narrow, so it needn't be nearer the real one than the gap without.", "r²SCAN can choose the wrong magnetic order, or give one to a crystal that really has none."], "caution": "The crystal's structure or ground state is in some doubt; see the notes after the results.", "structure": {"cell": {"a": 10.635, "b": 10.266, "c": 7.493, "beta": 130.8}, "sites": [["K", "4e", 0, 0.2011, 0.25], ["Yb", "4e", 0, 0.7729, 0.25], ["W", "8f", 0.1978, 0.4998, 0.2348], ["O", "8f", 0.0221, 0.3907, 0.9672], ["O", "8f", 0.1255, 0.0837, 0.689], ["O", "8f", 0.1917, 0.4243, 0.4439], ["O", "8f", 0.221, 0.1578, 0.123]], "relaxed_in": "r²SCAN", "starting_structure": "a measured one from the Crystallography Open Database"}, "values": {"mean_charges_e": {"K": 0.88, "Yb": 2.26, "W": 3.09, "O": -1.16}, "charges_of_unlike_sites_e": {"O1": -1.25, "O2": -1.12, "O3": -1.12, "O4": -1.16}, "mean_basin_volumes_Å3": {"K": 18.0, "Yb": 12.0, "W": 9.1, "O": 13.3}}, "ground_state": {"method": "r²SCAN", "program": "our DFT code", "energy_above_hull_meV_per_atom": 0, "magnetic_order": "ferromagnetic", "kind_of_order_is_decided_in_this_method": false}, "notes_on_the_results": {"notes": ["The remaining notes are on the crystal's structure and ground state.", "Learned potentials relaxed some other structures of this formula and put them higher, and DFT didn't calculate them, so one may still be lower.", "The magnetic order is undecided, since the lowest states are too close to rank with confidence.", "The gap depends on the order: in r²SCAN and on the same k-points, another state, with opposed spins and no net moment, has a gap that is 0.08 eV wider.", "The magnetic order is in doubt, since the runs that ranked the orders may have filled the orbitals differently."]}, "run_times": {"this_property": ["Our DFT code, r²SCAN single point with Bader charges (24 atoms, 128 k-points, spin-polarised): 6.5 min on 16 vCPUs (AMD EPYC)."]}}